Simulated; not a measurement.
{"formula": "AgNb3O8", "space_group": "Ibam", "property": "point defect", "of": {"defect": "interstitial Ag"}, "method": {"name": "HSE06 supercell at one k-point, with the atoms held where r²SCAN left them after a search in PBEsol, and corrected for its size", "program": "VASP 6.6.1, with our DFT code for the band gap and the permittivities, and pydefect 0.10.1 for the correction", "known_error": "This sort of defect wasn't checked systematically, but donors' levels deeper than 0.1 eV were 0.3 eV from measured ones on average, and anion vacancies' 0.5 eV."}, "notes": ["Charges from +3 to −1 were calculated, in a supercell of 96 atoms whose images lie 10.2 Å apart. There, at one k-point, VASP relaxed ten defect structures with PBEsol, and then, with r²SCAN, the best at each charge that the defect held. A relaxation stops, often at its first step in the second functional, once it is predicted to gain under 4 meV more in the first or 8 meV in the second, and that gain is counted. One that runs out of steps may have up to 50 meV left. The size correction (after Kumagai and Oba) uses a static permittivity of 24 to 75 by axis.", "Where Ag has a partly filled d or f shell, its levels are less sure, since its structures and spins are r²SCAN's, and a hybrid too can misplace such a shell.", "Only a few of its possible places were calculated, so a lower one may have been missed. Only the nearest neighbours are listed, so longer bonds may be left out.", "In such a compound of Nb, HSE06's gap may be too wide as well as too narrow, and the levels' depths err with it.", "The remaining notes are on the crystal's structure and ground state.", "The measured crystal that matches it was made under high pressure, and may be only metastable at normal pressure.", "A real form can lie above another if it is made at high pressure or temperature. DFT can also misrank two forms, as r²SCAN puts rutile above anatase, and hcp Co above bcc.", "r²SCAN puts Cu's and Ag's filled d levels too high, so such a compound's gap is typically 0.8 to 1.5 eV too narrow, and can close."], "caution": "Some of these results are doubtful; see the notes after them.", "structure": {"cell": {"a": 7.399, "b": 10.355, "c": 7.049}, "sites": [["Ag", "4a", 0, 0, 0.25], ["Nb", "4b", 0.5, 0, 0.25], ["Nb", "8j", 0.245, 0.2338, 0], ["O", "8j", 0.0125, 0.1682, 0], ["O", "8j", 0.1094, 0.5746, 0], ["O", "16k", 0.1925, 0.3581, 0.1994]], "relaxed_in": "r²SCAN", "starting_structure": "a measured one from the Crystallography Open Database"}, "values": {"host_band_gap_eV": 3.04, "stable_charges": [1, 0], "further_charges_may_be_stable": true, "transition_levels": [{"charges": "+1/0", "above_valence_band_eV": null, "below_conduction_band_eV": null}]}, "ground_state": {"method": "r²SCAN", "program": "our DFT code", "energy_above_hull_meV_per_atom": 9, "magnetic_order": "none"}, "notes_on_the_results": {"notes": ["VASP then ran HSE06 on three of the defect's structures and on the perfect cell, with the atoms held. Those are the states that were stable in r²SCAN or might become so, and the hybrid hasn't tested any other charge. The valence-band top is the perfect cell's highest level, moved by r²SCAN's step from its k-point to the true top, and the gap of 3.0 eV is HSE06's by our DFT code.", "As the Fermi level rises through the gap, the defect's charge goes from +1 to 0. (+1/0) isn't settled: at a charge of 0, its electron might trap itself in so polar a crystal, and no distortion that would trap it was calculated. It isn't known whether the defect can turn negative.", "Counting from the valence-band top, the study from r²SCAN's energies, in the same gap, has (+3/+1) at 0.23 eV; (+1/0) not settled.", "At a charge of +1, it has 2 O at 2.00 Å, and 2 Ag atoms have moved 0.9 Å away from it.", "At a charge of +3, HSE06 leaves a force of 0.9 eV/Å, net of any in the perfect cell, on an atom of a localised state that misses being stable by 0.20 eV, so that state might gain up to some tenths of an eV by relaxing.", "The remaining notes are on the crystal's structure and ground state.", "The crystal lies 9 meV per atom above another structure of this formula, one built by analogy with a form of AgTa₃O₈, in space group P2_1/c."]}, "run_times": {"this_property": ["Our DFT code, r²SCAN single point (24 atoms, 45 k-points): 9 s on 4 vCPUs (Intel Xeon).", "Our DFT code, HSE06 single point with band energies (24 atoms, 45 k-points, bands at 2 k-points): 2.2 min on 16 vCPUs (Intel Xeon).", "Our DFT code, r²SCAN single point with band energies (24 atoms, 4×4×4 k-mesh, bands at 4 k-points): 19 s on 4 vCPUs (Intel Xeon).", "Our DFT code, r²SCAN DFPT Γ-point phonons, permittivity and Born charges with their ground state (24 atoms, 72 k-points, 192-point k-mesh for the field's response in a reduced basis): 39 min on 16 vCPUs (Intel Xeon).", "pydefect, finite-size charge corrections, 15 runs: 2 to 4 s each on 4 vCPUs (AMD EPYC), summing to 45 s.", "Its runs, timed or not, include those on the perfect crystal, and the semilocal search for the defect's structures."]}}